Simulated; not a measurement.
{"formula": "Li2ScBr5", "space_group": "Cm", "property": "refractive index and optical absorption", "method": {"name": "r²SCAN+rVV10 by independent particles, moved to HSE06's gap, without excitons, local fields, phonons or spin–orbit coupling", "program": "dft", "known_error": "In our tests on 54 crystals with direct gaps over 1.2 eV, it missed the refractive index measured below the gap by 3% on average, while Abbe numbers were about a quarter too high, and absorption near the edge was often only half the measured."}, "notes": ["The onsets rest on HSE06's gap, which is too narrow in such halides, and leave out excitons, which lower a real edge and so take back part of that error. In our tests on five, that gap lay from 1.5 eV under the measured edge of absorption to 0.3 above it.", "Coordinates of k are in the reciprocal axes of the conventional cell.", "The remaining notes are on the crystal's structure and ground state.", "The gap of a halide in r²SCAN+rVV10 is typically 25 to 35% too narrow, by our tests."], "caution": "Some of these results are doubtful; see the notes after them.", "values": {"refractive_index_at_long_wavelengths": 1.71, "electronic_permittivity": 2.93, "refractive_index_at_589_nm": 1.75, "refractive_index_at_589_nm_by_polarisation": {"along b": 1.73, "nearly perpendicular to the ab plane": 1.75, "at 6° from a": 1.78}, "birefringence_at_long_wavelengths": 0.04, "birefringence_at_589_nm": 0.045, "abbe_number": 26, "onset_of_direct_absorption_at_1_per_μm_eV": 4.75, "onset_above_band_gap_eV": 0.13, "onset_of_direct_absorption_at_10_per_μm_eV": 4.79, "direct_absorption_at_589_nm_per_μm": 0, "efficiency_of_an_ideal_solar_cell_0.5_μm_thick_by_direct_absorption_percent": 0.0}, "structure": {"cell": {"a": 11.054, "b": 8.194, "c": 6.638, "beta": 118.85}, "sites": [["Li", "4b", 0, 0.2218, 0], ["Sc", "2a", 0.1974, 0, 0.7672], ["Br", "2a", 0.0996, 0, 0.3272], ["Br", "2a", 0.444, 0, 0.7992], ["Br", "2a", 0.9394, 0, 0.6924], ["Br", "4b", 0.2605, 0.2536, 0.0164]], "relaxed_in": "r²SCAN+rVV10", "starting_structure": "a calculated one from the Alexandria database"}, "ground_state": {"method": "r²SCAN+rVV10", "program": "dft", "energy_above_hull_meV_per_atom": 115, "magnetic_order": "none"}, "notes_on_the_results": {"notes": ["Every transition is moved up by 0.98 eV, which makes the least direct gap 4.75 eV, as in HSE06. The band gap in HSE06 is 4.62 eV, and without phonons nothing is absorbed between the two.", "The transition across r²SCAN+rVV10's least direct gap, at a point near k = (0.74, 0.32, −0.57), is weak: its Kane energy 2|p|²/m is 0.22 eV, as a mean over polarisations. The first transition at that point whose mean Kane energy is 1 eV or more lies 3.00 eV higher. But absorption is strong just above that gap, so the transition across the least direct gap doesn't describe the edge.", "The polarisations' onsets lie close together: their spread, from where one reaches 1 per μm to where all do, is 0.04 eV.", "Up to 12 eV, the mean ε₂, smoothed by 0.1 eV, has 5 peaks, of which the lowest in energy and the most prominent are 3.3 at 5.6 eV, 2.6 at 6.6 eV, 2.3 at 8.0 eV and 3.2 at 9.3 eV.", "Spin–orbit coupling, which is left out, narrows the band gap by 0.07 eV, and may move the onsets by as much."]}, "run_times": {"this_property": ["HSE06 single point with band energies (8 atoms, 3×3×3 k-mesh, bands at 8 k-points): 11 s on 16 vCPUs (Intel Xeon).", "r²SCAN+rVV10 single point with independent-particle optics (8 atoms, 75 k-points, 77 bands, k·p interpolation between the k-points): 70 s on 4 vCPUs (Intel Xeon).", "r²SCAN+rVV10 single point with independent-particle optics (8 atoms, 75 k-points, 1 k-point for the optics, 27 empty bands): 39 s on 4 vCPUs (Intel Xeon).", "Together these used 10 vCPU-minutes."]}}